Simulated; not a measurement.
{"formula": "Sc2ZrAlN", "space_group": "P4/mmm", "property": "plasma frequency and Fermi velocity", "method": {"name": "r²SCAN", "program": "The DFT code and BoltzTraP2 26.3.1", "known_error": "In our tests on 28 metals, its plasma frequencies missed the measured ones by 13% in the median and were mostly too high, most of all in the magnets Fe and FeSn, at 1.7 and 2.6 times the measured."}, "notes": ["BoltzTraP2 interpolated the bands from 231 irreducible k-points. The sums over the Fermi surface are at 300 K, without spin–orbit coupling. The plasma frequency is Drude's, unscreened. All electrons are taken to have one mean free path λ, which isn't calculated. Correlations that make electrons heavier are left out."], "structure": {"cell": {"a": 4.384, "c": 4.469}, "sites": [["Sc", "2e", 0, 0.5, 0.5], ["Zr", "1a", 0, 0, 0], ["Al", "1c", 0.5, 0.5, 0], ["N", "1b", 0, 0, 0.5]], "relaxed_in": "r²SCAN", "starting_structure": "a calculated one from the Alexandria database"}, "values": {"plasma_frequency_eV": 3.74, "rms_fermi_velocity_1e5_m_per_s": 4.33, "resistivity_times_mean_free_path_1e-16_ohm_m2": 15.7, "lowest_plasma_frequency_eV": 3.49, "highest_plasma_frequency_eV": 4.2, "resistivity_times_mean_free_path_along_best_axis_1e-16_ohm_m2": 12.9, "resistivity_times_mean_free_path_along_worst_axis_1e-16_ohm_m2": 17.6}, "ground_state": {"method": "r²SCAN", "program": "dft", "energy_above_hull_meV_per_atom": 36, "magnetic_order": "none"}, "notes_on_the_results": {"notes": ["The plasma frequency is 3.49 eV in the ab plane and 4.20 along c, with a root mean square of 3.74. On their own k-mesh, these sums have 0.49 states per eV and atom at the Fermi level.", "The resistivity times λ is 17.6 × 10⁻¹⁶ Ω m² in the ab plane and 12.9 along c, with a harmonic mean of 15.7."]}, "run_times": {"this_property": ["r²SCAN single point with band energies, 3 runs (5 atoms, 500 k-points): from 10 s (bands at 100 k-points) to 14 s (bands at 320 k-points) on 4 vCPUs (AMD EPYC), summing to 37 s.", "BoltzTraP2, band interpolation and Boltzmann transport, 2 runs (5 atoms, 3 bands): 3 s (100 irreducible k-points) and 4 s (231 irreducible k-points) on 4 vCPUs (AMD EPYC).", "Together these used 2.9 vCPU-minutes."]}}